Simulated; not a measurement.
{"formula": "LaYO3", "space_group": "Pnma", "property": "barrier to an ion's migration", "of": {"ion": "La", "charge": 3, "mechanism": "vacancy", "path": "the easiest"}, "method": {"name": "HSE06 in a supercell, on paths from nudged elastic bands in the learned potential PET-MAD", "program": "The DFT code, with UPET 0.3.1 and ASE 3.30 for the paths", "known_error": "In our tests on 21 barriers of charged defects in insulators, nearly all of them vacancies, HSE06 missed the measured one by 0.16 eV on average and was too low in 17, where r²SCAN missed by 0.13 eV; none of those had a charge of over 2, for which supercells err more; the highest of those barriers is about 2.7 eV."}, "notes": ["The barrier is the least energy, above the lowest form of one isolated vacancy, at which the hops that were found join into an endless path. The energy to make the vacancy, its binding to other defects, and zero-point motion are left out.", "The supercell has 80 atoms and repeats every 11.8 Å, with the crystal's lattice held. The vacancy is made by removing La³⁺, against a uniform background charge, so no polaron goes with it. A real vacancy may take a lower charge than that. The lattice is r²SCAN's, and HSE06's own could give another barrier. The potential has no notion of charge, so its own energies may be those of another charge.", "The potential's own values and the size corrections come from structures that the learned potential PET-MAD relaxed and DFT didn't. The potential was trained on r²SCAN, and has no notion of charge.", "Each energy has its own size correction, for the strain between the defect and its periodic copies, which the potential finds in a cell of 320 atoms. By a sum over point charges, the charge's interaction with its copies makes the barrier too high by about 1.8 eV divided by the static permittivity, which wasn't calculated.", "HSE06 samples the supercell's whole zone with one special k-point.", "Fixed settings of the search for hops, unless a run says otherwise: BFGS relaxes the defect's forms to 0.015 eV/Å or for 150 steps, whichever comes first. A band starts with 5 to 9 images between its ends, and has springs of 1 eV/Å² and the improved tangent. FIRE moves it to 0.3 eV/Å or for 25 steps, and then, with its top image climbing and looser limits for the others, to 0.04 eV/Å or for 80 steps. A band that passes a resting place is split there. A top image that hasn't settled is then moved on its own, by BFGS. A hop is given up if its ends relax to other places, if over 0.12 eV/Å is left on its top image, or if an atom jumps over 2.2 Å between images. In a larger cell BFGS relaxes each form and saddle to 0.01 eV/Å or for 110 steps, with a saddle kept from moving along its band. Any band still running 120 minutes into the search is stopped, and so is any relaxation at 180 minutes.", "Fixed settings of DFT's correction of a hop: it takes up to 10 quasi-Newton steps, which start from the potential's force constants and move no atom over 0.2 Å. They end once the next is predicted to change the energy by under 0.02 eV, or 0.06 after the last that is allowed, and that change is added. A saddle whose first forces reach 0.15 eV/Å (rms) is also tested by a step off it, if any step is left. HSE06 takes its own such steps after the semilocal functional's, from that one's geometry and force constants wherever it has settled the cell.", "The remaining notes are on the crystal's structure and ground state.", "The gap in r²SCAN is typically 20 to 30% too narrow, by our tests."], "caution": "Some of these results are doubtful; see the notes after them.", "values": {"barrier_eV": 3.08, "path_crosses_the_crystal": "along b", "hops_calculated_in_DFT": [{"between": "two La sites", "length_Å": 4.31, "saddle_above_the_lowest_form_eV": 3.08}, {"between": "two La sites", "length_Å": 4.36, "direction": "along ⟨101⟩", "saddle_above_the_lowest_form_eV": 3.08}, {"between": "two La sites", "length_Å": 4.11, "direction": "along ⟨101⟩", "saddle_above_the_lowest_form_eV": 3.27}], "neighbours_of_the_moving_ion": {"at_the_limiting_saddle": "4 O at 2.24 to 2.44 Å, 2 more O at 3.11 Å and 4 Y at 3.18 to 3.26 Å", "nearest_other_atom_there": "O at 3.75 Å", "nearest_O_there_had_they_not_moved": "1.73 to 2.67 Å", "nearest_O_when_it_is_on_its_lattice_site": "4 at 2.37 to 2.53 Å"}, "size_correction_in_the_barrier_eV": -0.04, "by_the_learned_potential_alone": {"barrier_eV": 2.92, "energies_along_the_limiting_hop_without_size_correction_eV": [0.03, 0.16, 0.55, 1.32, 2.27, 3.04, 2.3, 1.3, 0.52, 0.11, 0.0], "limiting_hop_bows_by_Å": 0.2}}, "structure": {"cell": {"a": 6.089, "b": 8.526, "c": 5.884}, "sites": [["La", "4c", 0.049, 0.25, 0.4843], ["Y", "4a", 0, 0, 0], ["O", "4c", 0.4405, 0.25, 0.6296], ["O", "8d", 0.1937, 0.569, 0.692]], "relaxed_in": "r²SCAN", "starting_structure": "a calculated one from the Materials Project"}, "ground_state": {"method": "r²SCAN", "program": "dft", "energy_above_hull_meV_per_atom": 16, "magnetic_order": "none"}, "notes_on_the_results": {"notes": ["For comparison, r²SCAN by the DFT code puts the limiting saddle 3.15 eV above the same form of the vacancy, with the same correction for the cell's size, where HSE06 has 3.08.", "On the vacancy as r²SCAN had relaxed it, HSE06 found forces of 0.06 eV/Å (rms), so small that the gain from relaxing was only estimated. On the saddle as r²SCAN had relaxed it, HSE06 found forces of 0.07 eV/Å (rms), and took 1 step, which moved atoms by up to 0.04 Å.", "HSE06's barrier was sought only for the easiest path. In the semilocal functional, the easiest path takes 3.12 eV, and joining hops into one network in all three directions takes 3.15 eV, by a calculation that rests partly on structures which only the potential relaxed.", "In the supercell the potential has 2.86 eV for the saddle that limits its own easiest path, and on the same structures, with no atom moved, a second potential, PET-OMat, has 2.86 eV.", "The search follows a limited number of forms and hops, and can miss a lower path. Of 6 candidate hops, 3 were followed to a saddle."]}, "run_times": {"this_property": ["HSE06 single point, 8 runs: from 15 s (20 atoms, 18 k-points) to 65 s (79 atoms, 1 k-point, charged cell) on 16 vCPUs (AMD EPYC), summing to 6.4 min.", "r²SCAN single point, 11 runs: from 8 s (20 atoms, 18 k-points) to 32 s (79 atoms, 1 k-point, charged cell) on 4 vCPUs, summing to 4.2 min.", "The learned potential PET-MAD, relaxations and nudged elastic bands for a vacancy's hops (79 atoms, at least 3 paths, minima and saddles relaxed again with 319 atoms): 8.4 min on 16 vCPUs (Intel Xeon).", "The learned potential PET-MAD, finite-difference Hessian to precondition DFT's steps, 4 runs (79 atoms): 66 to 85 s each on 4 vCPUs (AMD EPYC), summing to 4.9 min.", "Together these used 4.6 vCPU-hours."]}}